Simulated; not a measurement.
{"formula": "LiGaS2", "space_group": "Pna2_1", "property": "relaxed structure and ground state", "method": {"name": "r²SCAN", "program": "VASP 6.6.1", "in_general": "The crystal is relaxed with density functional theory in VASP, a plane-wave PAW code, using r²SCAN, a meta-GGA functional, with spin. DFT starts from a learned potential's guess (PET-MAD or PET-OMat) where that lies near the starting structure, and from the starting structure too where the guess goes far. A few collinear magnetic orders are tried wherever a moment survives, and the relaxation keeps the starting symmetry unless such an order lowers it. All this is at 0 K, for perfectly ordered crystals, without zero-point energy, spin–orbit coupling, a Hubbard U or long-range dispersion forces. VASP gives the energies, forces and stresses, and our own optimiser moves the atoms and the cell, with the stress corrected for the finite cutoff."}, "values": {"volume_Å3_per_atom": 20.08, "density_g_per_cm3": 2.91, "formation_energy_eV_per_atom": -1.192, "cohesive_energy_eV_per_atom": 3.76, "band_gap_eV": 3.62, "least_direct_gap_eV": 3.62, "magnetic_order": "none"}, "structure": {"cell": {"a": 6.538, "b": 7.863, "c": 6.249}, "sites": [["Li", "4a", 0.0867, 0.1224, 0], ["Ga", "4a", 0.0739, 0.626, 0.0034], ["S", "4a", 0.0659, 0.6166, 0.3696], ["S", "4a", 0.094, 0.136, 0.3888]], "relaxed_in": "r²SCAN", "starting_structure": "a measured one from the Crystallography Open Database", "before_relaxation": {"space_group": "Pna2_1", "cell": {"a": 6.513, "b": 7.863, "c": 6.218}, "sites": [["Li", "4a", 0.083, 0.123, 0], ["Ga", "4a", 0.0735, 0.626, 0.0068], ["S", "4a", 0.0662, 0.6164, 0.3734], ["S", "4a", 0.0944, 0.1367, 0.392]]}}, "measured": ["Measured at an unlisted temperature: a = 6.513 Å, b = 7.863 Å and c = 6.218 Å (Isaenko et al., Crystal Research and Technology 38, 379, 2003; COD 1531588). The relaxed volume is 0.9% larger. In the measured cell, the relaxed fractional coordinates put every atom within 0.03 Å of its measured place."], "notes_on_the_results": {"notes": ["Relaxed LiGaS₂: space group Pna2_1, 16 atoms in the primitive cell, 20.08 Å³ per atom, 2.91 g/cm³", "Neighbours: Li has 4 S at 2.41 to 2.45 Å [LiS₄ tetrahedron, angles 107 to 114°]. Ga has 4 S (1 at 2.27, 1 at 2.28 and 2 at 2.29 Å) [GaS₄ tetrahedron]. S1 has 2 Ga at 2.27 and 2.29 Å and 2 Li at 2.41 and 2.42 Å. S2 has 2 Ga at 2.28 and 2.29 Å and 2 Li at 2.43 and 2.45 Å. The shortest Li–Ga distance is 3.74 Å, Ga–Ga 3.81 Å and Li–Li 3.84 Å.", "Formation energy: −1.192 eV per atom, from bcc Li (space group Im-3m), α-Ga (space group Cmce) and orthorhombic S₈ (space group Fddd).", "Magnetism: no moments survive from a start with parallel spins.", "Band gap (r²SCAN): 3.62 eV, direct, at Γ."]}, "run_times": {"this_calculation": ["VASP, r²SCAN single point, 2 runs (16 atoms): 4.9 min (3×3×3 k-mesh, spin-polarised, light settings) and 7.0 min (72 k-points) on 4 vCPUs (AMD EPYC).", "The learned potential PET-OMat, finite-difference Hessian to precondition DFT's relaxation (16 atoms): 9 s on 4 vCPUs (AMD EPYC).", "VASP, r²SCAN relaxation (16 atoms, 3×3×3 k-mesh, 3 steps): 4.1 min on 16 vCPUs (AMD EPYC).", "VASP, r²SCAN single point with band energies (16 atoms, 36 k-points, bands at 59 k-points): 4.8 min on 16 vCPUs (AMD EPYC).", "Together these used 3.2 vCPU-hours."]}}